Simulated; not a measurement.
{"formula": "K2HgCdF6", "space_group": "P2_1/c", "property": "relaxed structure and formation energy", "method": {"name": "r²SCAN", "program": "dft", "known_error": "On oxides and halides in our tests, it missed measured formation enthalpies by 0.07 eV per atom and volumes by 1% on average. Its competing phases and elements may have used any of our builds. Put on one zero, their energies agreed within 0.13 meV per atom in nine of ten, but about one magnetic run in fifty ended in another state."}, "notes": ["A learned potential took the relaxation's first steps, and DFT finished it. No distortion of lower symmetry was looked for, except any that an order of spins or orbitals brings, so the crystal may be unstable against one.", "The values with spin–orbit coupling rest on a further run, with no atom moved. All the others leave it out.", "The hull is built from a list of measured and predicted phases of these elements, in the same method. Most of those were relaxed by a learned potential and then loosely by DFT, which in a few left the potential's cell as it was.", "A label such as F1 counts that element's sites, in the structure's order.", "The formation energy is relative to bcc K, solid Hg, hcp Cd and F₂ molecules.", "Our list of phases has no other structure of this formula, so none was compared.", "The gap of a halide in r²SCAN is typically 25 to 35% too narrow, by our tests."], "values": {"formation_energy_eV_per_atom": -2.438, "energy_above_hull_meV_per_atom": 4, "cohesive_energy_eV_per_atom": 3.29, "band_gap_eV": 2.61, "gap_is_direct": true, "least_direct_gap_eV": 2.61, "density_g_per_cm3": 5.03, "volume_Å3_per_atom": 16.69, "magnetic_order": "none", "formation_energy_with_spin_orbit_eV_per_atom": -2.431, "band_gap_with_spin_orbit_eV": 2.53, "least_direct_gap_with_spin_orbit_eV": 2.53, "dimensions_of_bonding": 3, "is_polar": false, "nearest_neighbours_Å": {"Cd–F": 2.22, "Hg–F": 2.29, "K–F": 2.63}, "neighbours": {"K": "8 F at 2.63 to 3.09 Å [1 more F at 3.57 Å]", "Hg": "6 F (2 at 2.29, 2 at 2.30 and 2 at 2.31 Å) [HgF₆ octahedron]", "Cd": "6 F at 2.22 Å [CdF₆ octahedron]", "F1": "1 Cd at 2.22 Å, 1 Hg at 2.29 Å (Cd–F–Hg 149°) and 2 K at 2.63 and 2.69 Å", "F2": "1 Cd at 2.22 Å, 1 Hg at 2.30 Å (Cd–F–Hg 151°) and 3 K (1 at 2.65, 1 at 2.90 and 1 at 3.07 Å)", "F3": "1 Cd at 2.22 Å, 1 Hg at 2.31 Å (Cd–F–Hg 150°) and 3 K (1 at 2.65, 1 at 2.88 and 1 at 3.09 Å)"}, "shortest_distances_of_other_pairs_Å": {"K–Hg": 3.57, "K–Cd": 3.57}, "lowest_mixture_of_other_formulas": [{"formula": "KCdF3", "space_group": "Pnma", "share_of_atoms": 0.5, "formation_energy_eV_per_atom": -2.707, "structure_is_from": "the Materials Project"}, {"formula": "KHgF3", "space_group": "Pmma", "share_of_atoms": 0.5, "formation_energy_eV_per_atom": -2.177, "structure_is_from": "Alexandria"}], "energy_above_that_mixture_meV_per_atom": 4}, "structure": {"cell": {"a": 6.11, "b": 6.286, "c": 10.62, "beta": 125.1}, "sites": [["K", "4e", 0.2641, 0.0505, 0.7499], ["Hg", "2a", 0, 0, 0], ["Cd", "2d", 0.5, 0, 0.5], ["F", "4e", 0.1626, 0.0334, 0.2543], ["F", "4e", 0.256, 0.7023, 0.0471], ["F", "4e", 0.3507, 0.2121, 0.05]], "relaxed_in": "r²SCAN", "before_relaxation": {"source": "a calculated one from the Alexandria database", "space_group": "P2_1/c", "cell": {"a": 6.219, "b": 6.393, "c": 10.826, "beta": 125.06}, "sites": [["K", "4e", 0.2625, 0.0484, 0.7498], ["Hg", "2a", 0, 0, 0], ["Cd", "2d", 0.5, 0, 0.5], ["F", "4e", 0.1624, 0.0353, 0.2546], ["F", "4e", 0.2551, 0.7016, 0.0472], ["F", "4e", 0.3515, 0.211, 0.0502]]}}, "notes_on_the_results": {"notes": ["Through its 6 F, Hg shares corners with 6 Cd. Through its 6 F, Cd shares corners with 6 Hg. That count leaves out K.", "No moments survive from a start with parallel spins.", "The band gap is direct, at Γ."]}, "run_times": {"relaxation_and_ground_state": ["The learned potential PET-MAD, first guess at the structure, which DFT may not use (20 atoms): 20 s on 4 vCPUs (Intel Xeon).", "r²SCAN single point, 2 runs (20 atoms): 15 s (24 k-points) and 36 s (36 k-points, spin-polarised) on 4 vCPUs (Intel Xeon).", "r²SCAN single point (20 atoms, 120 k-points): 15 s on 16 vCPUs (Intel Xeon).", "r²SCAN relaxation (20 atoms, 36 k-points, 5 steps): 16 s on 16 vCPUs (Intel Xeon).", "r²SCAN single point with band energies, 2 runs (20 atoms, 36 k-points): 7 s (bands at 84 k-points) and 18 s (bands at 40 k-points) on 16 vCPUs.", "r²SCAN+SOC single point with band energies (20 atoms, 24 k-points, bands at 12 k-points): 16 s on 16 vCPUs (Intel Xeon).", "Together these used 24 vCPU-minutes."]}}